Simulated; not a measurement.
{"reaction": "SbH2(NMe2) → SbH + HNMe2", "what": "Reductive elimination of H–NMe2 from (dimethylamido)dihydridoantimony, in the gas", "ligands": {"NMe2": "dimethylamido"}, "about": "Each species is calculated as one uncharged molecule in vacuum, in its lowest form found, whatever its form in a real solid, liquid or vapour. Molecules are chosen to fill series, and some have never been made.", "series": ["Reductive elimination of H–NMe2 from MH2(NMe2), in the gas", "Reductive elimination of H–X from SbH2X, in the gas"], "method": {"program": "The DFT code, in Gaussian basis sets, with all electrons and scalar relativity (X2C).", "structures": "Shapes, conformers and spins were searched with the learned potential OrbMol-v2. The lowest few of each spin were then relaxed in PBE0-D3(BJ), which also gave the harmonic vibrations. That used x2c-TZVPPall on C and H, and the energies' basis on other atoms.", "energies": "Single points on those structures, each with a search for lower electronic states, in x2c-TZVPPall (quadruple zeta from K on) with added diffuse functions, and with no counterpoise correction. Open shells are unrestricted, and so is a singlet where that lowers it. Each species has the spin that is lowest in ωB97M-V, which is the main method. ωB97M(2) is a double hybrid.", "CCSD(T)": "On restricted Hartree–Fock orbitals, in x2c-TZVPPall, plus MP2's change on going to x2c-QZVPPall with added diffuse functions. Hf to Hg instead have cc-pwCVTZ-PP and cc-pwCVQZ-PP, with core potentials. The valence is correlated, with any shells just under it, and the rest is frozen. It isn't extrapolated to a complete basis.", "thermal_terms": "An ideal gas at 1 bar, of rigid rotors with PBE0-D3(BJ)'s unscaled harmonic vibrations. The entropy of modes under about 100 cm⁻¹ is damped by Grimme's formula. Only one conformer counts, so entropies and free energies of floppy molecules are rough. All the methods share these terms, and the spin–orbit shift.", "charges_and_bond_orders": "Intrinsic charges and spin populations come from the DFT code's own form of intrinsic atomic orbitals, and bond orders are Wiberg–Mayer indices in similar orbitals.", "spin_orbit_coupling": "Its shift is that of self-consistent two-component PBE0, in a triple-zeta basis with spin–orbit core potentials on heavy atoms. A light degenerate radical has its first-order lowering instead, and a free F, Cl or Br atom has its hydride's shift plus that lowering (an atom's from the DFT code's built-in PBE atom)."}, "check_against_measurements": "This reaction counts as unchecked, as the check had too few cases like it. On 16 measured enthalpies of reductive elimination (of H2, CH4, SiH4 or a halogen, mostly from groups 13 and 14), ωB97M-V is off by a mean of 11 kJ/mol (3.7%), and passes the marks that were set beforehand.", "check_of_the_search": "Of 139 random reactions that were searched again, with 2.5 times the effort and other random starts, 0 of 263 species and 2 of 32 saddles came out over 4 kJ/mol lower. The largest fall in a barrier was 41 kJ/mol (13%). The reaction enthalpies moved by a mean of 0.1 kJ/mol (0.04%). That leaves out 1 whose repeat hadn't ended.", "products_less_reactants": {"enthalpy_at_298_K_kJ_per_mol": {"ωB97M-V": 71.3, "PBE0-D3(BJ)": 73.0, "r²SCAN-D4": 70.9, "ωB97M(2)": 78.6, "CCSD(T)": 72.4}, "agreement": "The 5 values agree on its sign. They span 8 kJ/mol, or 11% of ωB97M-V's.", "its_parts_kJ_per_mol": {"ωB97M-V electronic energy": 67.2, "spin–orbit shift": -4.3, "PBE0-D3(BJ) zero-point energy": 4.6, "heating to 298 K": 3.9}, "PBE0-D3(BJ)_entropy_at_298_K_J_per_mol_K": 138, "ωB97M-V_Gibbs_energy_at_1_bar_kJ_per_mol": {"298 K": 30, "500 K": 2, "700 K": -25}, "D3(BJ)_dispersion's_part_of_PBE0's_value_kJ_per_mol": 10.9}, "barrier": {"path": "One step, in the reactant's spin, in which a hydrogen moves from the centre to the ligand, which leaves. No other mechanism was searched, and one may be faster. No saddle in the product's spin was searched, nor the crossing to it, so the real rate may be higher or lower by powers of ten.", "search": "It's the lowest found in 16 tries with the learned potential OrbMol-v2, refined in PBE0-D3(BJ). It was followed downhill to both sides in PBE0-D3(BJ) too.", "check_against_measurements": "This reaction counts as unchecked, as the check had too few cases like it. A check on 9 measured activation energies (of β-hydride elimination from alkyls of B, Al and Ga, and of the decay of SiH4, Si2H6 and GeH4) missed its marks, as only 5 gave a saddle in PBE0. With ωB97M-V added for such saddles, 9 of the same cases give one, and ωB97M-V is off by a mean of 10 kJ/mol (6.3%), and most on Si2H6, whose saddle lies under its products. Its changes between like molecules are 83% off, and too few are clear for a verdict.", "notes": ["The saddle is a singlet, and leads to products of that spin or to their complex. Reaching the triplet product needs a change of spin, and a saddle in that spin may lie lower."], "from_the_separate_reactants_to_the_saddle_without_tunnelling": {"enthalpy_at_298_K_kJ_per_mol": {"ωB97M-V": 168.8, "PBE0-D3(BJ)": 156.3, "r²SCAN-D4": 150.2, "ωB97M(2)": 165.4, "CCSD(T)": 159.8}, "agreement": "The 5 values agree on its sign. They span 19 kJ/mol, or 11% of ωB97M-V's.", "its_parts_kJ_per_mol": {"ωB97M-V electronic energy": 174.9, "spin–orbit shift": -1.0, "PBE0-D3(BJ) zero-point energy": -4.5, "heating to 298 K": -0.6}, "PBE0-D3(BJ)_entropy_at_298_K_J_per_mol_K": -4, "ωB97M-V_Gibbs_energy_at_1_bar_kJ_per_mol": {"298 K": 170, "500 K": 171, "700 K": 172}, "D3(BJ)_dispersion's_part_of_PBE0's_value_kJ_per_mol": -0.3}, "saddle_in_PBE0-D3(BJ)": {"imaginary_wavenumber_cm⁻¹": 1450, "breaking": [{"bond": "Sb–H", "length_Å": 1.804, "order": 0.69}, {"bond": "Sb–N", "length_Å": 2.191, "order": 0.85}], "forming": [{"bond": "N–H", "length_Å": 1.505, "order": 0.27}], "moving_hydrogen's_intrinsic_charge_e": 0.12, "centre's_intrinsic_charge_e": 0.19, "atoms_Å": "Sb 0.000 0.000 0.000; H -0.230 -1.450 -0.881; H 1.128 0.528 -1.305; C -0.996 0.630 -2.880; N -0.124 1.149 -1.861; C -0.277 2.550 -1.579; H -2.052 0.637 -2.566; H -0.901 1.227 -3.794; H -0.722 -0.399 -3.116; H -0.121 3.139 -2.489; H -1.270 2.795 -1.171; H 0.471 2.864 -0.845"}}, "rates": {"method": "Transition-state theory for this one path, with no tunnelling or recrossing. It's capped where the step or its reverse would outrun the collisions of hard spheres 5 Å across. No saddle in the product's spin was searched, nor the crossing to it, so the real rate may be higher or lower by powers of ten. It's the forward rate alone, in the high-pressure limit, so a small molecule at a reactor's pressure can be far slower, and a surface far faster. The rates aren't checked against measurements, and an error of 10 kJ/mol changes one 8-fold at 300 °C. The methods share their entropies, whose error can be tenfold too, and isn't in the spread.", "200 °C": {"log10_of_the_rate_per_s": {"ωB97M-V": -5.9, "PBE0-D3(BJ)": -4.5, "r²SCAN-D4": -3.8, "ωB97M(2)": -5.5, "CCSD(T)": -4.9}, "spread_across_methods_in_powers_of_ten": 2.1, "in_ωB97M-V": {"set_by": "the saddle", "ΔH_kJ_per_mol": 168, "log10_of_the_prefactor_of_exp(−ΔH/RT)_per_s": 12.7}}, "300 °C": {"log10_of_the_rate_per_s": {"ωB97M-V": -2.5, "PBE0-D3(BJ)": -1.4, "r²SCAN-D4": -0.8, "ωB97M(2)": -2.2, "CCSD(T)": -1.7}, "spread_across_methods_in_powers_of_ten": 1.7, "in_ωB97M-V": {"set_by": "the saddle", "ΔH_kJ_per_mol": 167, "log10_of_the_prefactor_of_exp(−ΔH/RT)_per_s": 12.7}}, "400 °C": {"log10_of_the_rate_per_s": {"ωB97M-V": -0.2, "PBE0-D3(BJ)": 0.8, "r²SCAN-D4": 1.2, "ωB97M(2)": 0.1, "CCSD(T)": 0.5}, "spread_across_methods_in_powers_of_ten": 1.4, "in_ωB97M-V": {"set_by": "the saddle", "ΔH_kJ_per_mol": 167, "log10_of_the_prefactor_of_exp(−ΔH/RT)_per_s": 12.7}}}, "species": [{"species": "SbH2(NMe2)", "name": "(dimethylamido)dihydridoantimony", "formula": "C2H8NSb", "spin": "singlet", "starts_relaxed": {"by the learned potential": 24, "by DFT, until clearly higher": 1}, "in_PBE0-D3(BJ)": {"bonds_to_the_centre": [{"ligand": "H", "count": 1, "distances_Å": {"Sb–H": 1.731}, "bond_order": 0.93, "relaxed_force_constant_N_per_m": 204, "ligand's_intrinsic_charge_e": -0.14}, {"ligand": "H", "count": 1, "distances_Å": {"Sb–H": 1.712}, "bond_order": 0.96, "relaxed_force_constant_N_per_m": 224, "ligand's_intrinsic_charge_e": -0.11}, {"ligand": "NMe2", "count": 1, "distances_Å": {"Sb–N": 2.033}, "bond_order": 0.87, "relaxed_force_constant_N_per_m": 251, "ligand's_intrinsic_charge_e": -0.33}], "angles_degrees": {"H–Sb–H": [90], "H–Sb–N": [93, 98]}, "centre's_charge_e": {"intrinsic": 0.58, "Bader": 1.2}, "dipole_moment_D": 0.46, "highest_filled_level_eV": -6.32, "orbital_gap_eV": 5.61, "zero_point_energy_kJ_per_mol": 250.1, "entropy_at_298_K_J_per_mol_K": 345, "strongest_harmonic_infrared_bands_[cm⁻¹,km/mol]": [[986, 69], [1869, 214], [1952, 170], [2953, 178], [3034, 96]], "atoms_Å": "Sb 0.000 0.000 0.000; H -1.493 -0.861 0.162; H 0.575 -1.191 -1.086; C -1.353 0.677 -2.571; N -0.570 1.248 -1.501; C -1.096 2.523 -1.064; H -2.385 0.431 -2.272; H -1.410 1.387 -3.404; H -0.884 -0.236 -2.940; H -1.078 3.233 -1.899; H -2.136 2.471 -0.702; H -0.481 2.939 -0.264"}}, {"species": "SbH", "name": "antimony monohydride", "formula": "HSb", "spin": "triplet", "⟨S²⟩_in_ωB97M-V": 2.005, "spins_tried": ["singlet", "triplet"], "starts_relaxed": {"by the learned potential": 18, "by DFT, until clearly higher": 2}, "in_PBE0-D3(BJ)": {"bonds_to_the_centre": [{"ligand": "H", "count": 1, "distances_Å": {"Sb–H": 1.716}, "bond_order": 0.99, "relaxed_force_constant_N_per_m": 221, "ligand's_intrinsic_charge_e": -0.08}], "centre's_charge_e": {"intrinsic": 0.08, "Bader": 0.33}, "centre's_intrinsic_spin_population": 2.05, "dipole_moment_D": 0.19, "highest_filled_level_eV": -6.46, "orbital_gap_eV": 3.59, "zero_point_energy_kJ_per_mol": 11.6, "entropy_at_298_K_J_per_mol_K": 212, "strongest_harmonic_infrared_bands_[cm⁻¹,km/mol]": [[1936, 176]], "atoms_Å": "Sb 0.000 0.000 0.000; H -1.532 -0.690 0.351"}}, {"species": "HNMe2", "name": "dimethylamine", "formula": "C2H7N", "smiles": "CNC", "spin": "singlet"}], "run_times": ["search over shapes, conformers and spins, with the learned potential OrbMol-v2, 3 runs (2 to 12 atoms): 10 to 46 s each on 4 vCPUs (AMD EPYC).", "PBE0-D3(BJ) relaxations and vibrations, in the DFT code, 3 runs (2 to 12 atoms): 17 to 152 s each on 4 vCPUs (AMD EPYC).", "single points in four functionals, with PBE0's charges and bond orders, in the DFT code, 4 runs (2 to 12 atoms): 19 to 146 s each on 4 vCPUs (AMD EPYC).", "PBE0 single points without and with spin–orbit coupling, in the DFT code, 4 runs (2 to 12 atoms): 4 to 14 s each on 4 vCPUs (AMD EPYC).", "CCSD(T) in a triple-zeta basis, and MP2 in a quadruple-zeta one, in the DFT code, 2 runs (12 atoms): 34 s each on 16 vCPUs (AMD EPYC).", "CCSD(T) in a triple-zeta basis, and MP2 in a quadruple-zeta one, in the DFT code (2 atoms): 8 s on 4 vCPUs (AMD EPYC).", "CCSD(T) in a triple-zeta basis, and MP2 in a quadruple-zeta one, in the DFT code (10 atoms): 11 s on 8 vCPUs (AMD EPYC).", "search for the saddle point, with the learned potential OrbMol-v2 (12 atoms): 125 s on 4 vCPUs (AMD EPYC).", "PBE0-D3(BJ) saddle search and vibrations, in the DFT code (12 atoms): 254 s on 4 vCPUs (AMD EPYC)."]}